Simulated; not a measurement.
{"formula": "Th(C2O4)2·4H2O", "space_group": "C2/c", "property": "orbital make-up of the electronic states", "method": {"name": "r²SCAN+rVV10, with Löwdin's projections of the states", "program": "our DFT code", "known_error": "In our tests on 61 crystals, our DFT code and VASP agreed within 0.05 eV on a centre and 1 point on a share nine times in ten, but another choice of orbitals often changes a share by 10 to 60% of itself, and typically moves a centre by 0.1 eV, or by 0.3 for an early metal's d and 0.7 for a metal's p."}, "notes": ["Our DFT code projects the states on free atoms' orbitals, made orthogonal by Löwdin's method, and our own script averages over energy, so counts and shares are approximate.", "A shell's centre is the mean energy of the middle 80% of its filled states, over all its element's atoms, and its marks are the means around their 10% and 90% points. Its count includes its share of the bonds, so a formally empty shell has one too.", "Energies are from the valence-band top, and states are counted down to −12 eV. A shell may have gaps between its marks, so its centre is a mean and needn't be a level. Weight in a distant band can pull a mark far out, and the centre too.", "The shares of the highest filled and the lowest empty state are means over any states that are degenerate with them. Those within 0.3 eV can differ, since a flatter band nearby can outweigh that state.", "In reality the 5f states of Th are much changed by spin–orbit coupling and by correlation, which are left out, so their figures are only a rough guide.", "The rest of the states lies in shells that aren't named, such as most elements' outer s, or in no orbital, as between the atoms. Most metals' empty p shells aren't projected on, so their neighbours' counts and shares take in part of that weight.", "The d shell of Th is wide enough to take in part of the neighbours' states, so its weight in the filled states can be too high.", "The f shell of Th is empty in the free atom, so its count is mixed in from other states, and its weight in the filled states depends much on the projection.", "r²SCAN puts the empty f levels of Th too low, so their share of the lowest empty states can be too high.", "These states are calculated without spin–orbit coupling, which would split Th 5f and Th 6d.", "The remaining notes are on the crystal's structure and ground state.", "The gap in r²SCAN+rVV10 is typically 20 to 30% too narrow, by our tests."], "caution": "Some of these results are doubtful; see the notes after them.", "values": {"filled_shells": {"Th 6d": {"electrons_per_atom": 1.4, "centre_eV": -4.36, "lower_mark_eV": -7.5, "upper_mark_eV": -1.2}, "Th 5f": {"electrons_per_atom": 0.5, "centre_eV": -2.73, "lower_mark_eV": -6.6, "upper_mark_eV": -0.6}, "H 1s": {"electrons_per_atom": 0.4, "centre_eV": -6.61, "lower_mark_eV": -7.5, "upper_mark_eV": -3.9}, "C 2p": {"electrons_per_atom": 1.9, "centre_eV": -6.27, "lower_mark_eV": -10.5, "upper_mark_eV": -2.6}, "O 2p": {"electrons_per_atom": 4.7, "centre_eV": -3.22, "lower_mark_eV": -7.1, "upper_mark_eV": -0.7}}, "shares_within_0.3_eV_of_the_valence_band_top_percent": {"O 2p": 81, "C 2p": 8, "Th 5f": 1, "Th 6d": 1, "H 1s": 1, "the rest": 8}, "shares_within_0.3_eV_of_the_conduction_band_bottom_percent": {"C 2p": 46, "O 2p": 40, "Th 5f": 7, "Th 6d": 4, "the rest": 3}, "shares_of_the_highest_filled_state_percent": {"O 2p": 81, "C 2p": 8, "Th 5f": 2, "H 1s": 1, "the rest": 8}, "shares_of_the_lowest_empty_state_percent": {"C 2p": 47, "O 2p": 38, "Th 5f": 7, "Th 6d": 5, "the rest": 3}}, "structure": {"cell": {"a": 13.602, "b": 7.716, "c": 10.789, "beta": 117.43}, "sites": [["Th", "4e", 0, 0.2486, 0.25], ["H", "8f", 0.0918, 0.5133, 0.1133], ["H", "8f", 0.1262, 0.4021, 0.7592], ["H", "8f", 0.165, 0.156, 0.8729], ["H", "8f", 0.2261, 0.2671, 0.1267], ["C", "8f", 0.0374, 0.0649, 0.9881], ["C", "8f", 0.232, 0.3077, 0.5442], ["O", "8f", 0.0647, 0.1988, 0.061], ["O", "8f", 0.0656, 0.0229, 0.8964], ["O", "8f", 0.0826, 0.499, 0.197], ["O", "8f", 0.1339, 0.3638, 0.4844], ["O", "8f", 0.1941, 0.2411, 0.8318], ["O", "8f", 0.198, 0.1633, 0.3332]], "relaxed_in": "r²SCAN+rVV10", "starting_structure": "a calculated one from the Materials Project"}, "ground_state": {"method": "r²SCAN+rVV10", "program": "our DFT code", "energy_above_hull_meV_per_atom": 52, "magnetic_order": "none"}, "notes_on_the_results": {"notes": ["What a shell has below the lowest energy that is counted, as in the 2s bands of N, O and F, is left out, so its count can be short. That limit may run through a band here, so the marks and centres of C 2p may depend on it."]}, "run_times": {"this_property": ["Our DFT code, r²SCAN+rVV10 single point with density of states (50 atoms, 4×4×4 k-mesh, 9×9×9 k-mesh for the density of states): 2.7 min on 16 vCPUs (AMD EPYC)."]}}